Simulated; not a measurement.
{"formula": "AgMnH2Cl8", "space_group": "C2/m", "property": "magnetic ground state among collinear orders", "method": {"name": "r²SCAN+U+rVV10 (U = 1.7 eV on Mn)", "program": "dft", "known_error": "On oxides and halides with a U in our tests, it told rightly whether a magnet has a net moment or is an antiferromagnet in 158 of 184, missed measured ordered moments by 0.3 μB on average, and gave an order to 10 of 11 that really have none. Its competing phases and elements may have used any of our builds. Put on one zero, their energies agreed within 0.13 meV per atom in nine of ten, but about one magnetic run in fifty ended in another state."}, "notes": ["The moments are spins alone, and a site's is that within a sphere whose radius is about 0.4 of its atom's shortest bond.", "A label such as Cl3 counts that element's sites, in the structure's order."], "caution": "Some of these results are doubtful; see the notes after them.", "structure": {"cell": {"a": 9.771, "b": 7.626, "c": 6.955, "beta": 91.43}, "sites": [["Ag", "2a", 0, 0, 0], ["Mn", "2c", 0, 0, 0.5], ["H", "4i", 0.2802, 0, 0.8002], ["Cl", "4i", 0.2325, 0, 0.5016], ["Cl", "4i", 0.2951, 0, 0.9891], ["Cl", "8j", 0.0025, 0.2144, 0.7317]], "relaxed_in": "r²SCAN+U+rVV10 (U = 1.7 eV on Mn)", "starting_structure": "a calculated one from the Alexandria database"}, "values": {"magnetic_order": "antiferromagnetic", "kind_of_order_is_decided_in_this_method": true, "net_moment_μB_per_formula_unit": 0.0, "site_moments_μB": {"Ag": [0.34, -0.34], "Mn": [3.13, -3.13], "Cl3": [0.16, -0.16, 0.05, -0.05], "Cl1": [0.04, -0.04]}, "list_of_orders": [{"order": "the ground state's order (spins opposed in half of the Mn–Mn pairs at 6.21 Å and all at 6.92 Å)", "energy_meV_per_magnetic_atom": -50}, {"order": "spins opposed in none of the Mn–Mn pairs at 6.21 Å and all at 6.92 Å", "energy_meV_per_magnetic_atom": -49}, {"order": "spins opposed in all of the Mn–Mn pairs at 6.21 Å and all at 6.92 Å", "energy_meV_per_magnetic_atom": -49}, {"order": "parallel spins", "energy_meV_per_magnetic_atom": 0}]}, "ground_state": {"method": "r²SCAN+U+rVV10", "program": "dft", "energy_above_hull_meV_per_atom": 32}, "notes_on_the_results": {"notes": ["By their coarse meshes of k-points, the list's energies can be several meV off.", "The crystal's relaxation began in space group P-1 with 12 atoms in the primitive cell, and ended within 0.03 Å of the higher symmetry of space group C2/m.", "Spins are opposed in half of the Mn–Mn pairs at 6.20 Å and in all at 6.95 Å. The spins form alternating (−1 1 1) layers, 4.6 Å apart. With its spins parallel, the net moment is 2.91 μB per formula unit, which counts the spin outside the spheres too.", "This is the lowest state found from 15 collinear starts. The list's distances and energies, per Mn, are from rougher runs with fewer k-points, on the structure relaxed from parallel spins. With the two compared states relaxed and with the full k-points, this state lies 54 meV per Mn below parallel spins. The list leaves out further states, from +0.7 up. In the list, the state at 0 is a metal.", "The crystal has moments on Ag, which has no U, and in our tests on such compounds the gap in r²SCAN+U+rVV10 was typically a third of HSE06's."]}}